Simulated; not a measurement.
{"formula": "La3CoCu", "space_group": "P-1", "property": "orbital make-up of the electronic states", "method": {"name": "r²SCAN, with Löwdin's projections of the states", "program": "our DFT code", "known_error": "In our tests on 61 crystals, our DFT code and VASP agreed within 0.05 eV on a centre and 1 point on a share nine times in ten, but another choice of orbitals often changes a share by 10 to 60% of itself, and typically moves a centre by 0.1 eV, or by 0.3 for an early metal's d and 0.7 for a metal's p."}, "notes": ["Our DFT code projects the states on free atoms' orbitals, made orthogonal by Löwdin's method, and our own script averages over energy, so counts and shares are approximate.", "A shell's centre is the mean energy of the middle 80% of its filled states, over all its element's atoms, and its marks are the means around their 10% and 90% points. Its count includes its share of the bonds, so a formally empty shell has one too.", "Energies are from the Fermi level, and states are counted down to −12 eV, or −17 for La 5d. A shell may have gaps between its marks, so its centre is a mean and needn't be a level. Weight in a distant band can pull a mark far out, and the centre too.", "Densities of states are of both spins, and are converged to about 5%, except beside narrow peaks and in dips. Those at the Fermi level are averaged over about 0.1 eV, so beside a steep edge they take in its tail.", "The rest of the states lies in shells that aren't named, such as most elements' outer s, or in no orbital, as between the atoms. Most metals' empty p shells aren't projected on, so their neighbours' counts and shares take in part of that weight.", "The d shell of La is wide enough to take in part of the neighbours' states, so its weight in the filled states and at the Fermi level can be too high.", "The f shell of La is empty in the free atom, so its count is mixed in from other states, and its weight in the filled states and at the Fermi level depends much on the projection.", "The remaining notes are on the crystal's structure and ground state.", "r²SCAN puts the magnetic metals Cr, Fe and Co too low in energy beside many of their compounds, so one that has been made can seem unstable, most of all where that element is among its competing phases."], "structure": {"cell": {"a": 6.465, "b": 6.263, "c": 7.709, "alpha": 88.36, "beta": 73.94, "gamma": 65.63}, "sites": [["La", "2i", -0.0229, 0.0423, 0.2812], ["La", "2i", 0.3254, 0.2346, 0.8464], ["La", "2i", 0.3345, 0.4217, 0.3608], ["Co", "2i", 0.3685, 0.9123, 0.4739], ["Cu", "2i", 0.3162, 0.6828, 0.9897]], "relaxed_in": "r²SCAN", "starting_structure": "a calculated one from the Alexandria database"}, "values": {"filled_shells": {"La 5d": {"electrons_per_atom": 2.3, "centre_eV": -1.54, "lower_mark_eV": -3.4, "upper_mark_eV": -0.2}, "La 4f": {"electrons_per_atom": 0.2, "centre_eV": -1.41, "lower_mark_eV": -2.9, "upper_mark_eV": -0.2}, "Co 3d": {"electrons_per_atom": 7.9, "centre_eV": -1.75, "lower_mark_eV": -2.4, "upper_mark_eV": -0.9}, "Cu 3d": {"electrons_per_atom": 9.7, "centre_eV": -3.31, "lower_mark_eV": -3.7, "upper_mark_eV": -2.8}}, "states_at_the_fermi_level_per_eV_per_atom": 0.89, "mean_states_per_eV_per_atom_in_ranges_from_the_fermi_level": {"−1.5 to 0 eV": 1.03, "−0.3 to 0 eV": 0.99, "0 to 0.3 eV": 0.99, "0 to 1.5 eV": 1.15}, "shares_at_the_fermi_level_percent": {"La 5d": 62, "Co 3d": 12, "La 4f": 6, "Cu 3d": 1, "the rest": 18}, "states_at_the_fermi_level_per_eV_per_atom_of_its_element": {"La 5d": 0.93, "La 4f": 0.088, "Co 3d": 0.54, "Cu 3d": 0.065}}, "ground_state": {"method": "r²SCAN", "program": "our DFT code", "energy_above_hull_meV_per_atom": 65, "magnetic_order": "none"}, "notes_on_the_results": {"notes": ["Within 1.5 eV of the Fermi level the density of states, per eV and atom and averaged over about 0.1 eV, is highest (1.58) at −1.25 eV. It stays above half of that from −2.63 to −0.78 eV, which reaches beyond those 1.5 eV. Within 1.5 eV of the Fermi level it is lowest (0.69) at −0.65 eV."]}, "run_times": {"this_property": ["Our DFT code, r²SCAN single point with density of states (10 atoms, 210 k-points, 1,296-point k-mesh for the density of states): 93 s on 16 vCPUs (AMD EPYC)."]}}